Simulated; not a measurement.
{"formula": "Mn2TaO5", "space_group": "Cmcm", "property": "band gap", "method": {"name": "HSE06, without phonons or spin–orbit coupling", "program": "dft", "known_error": "In our tests HSE06 and r²SCAN disagreed on which magnets are half-metals, as on Co₂MnSi and Co₂FeSi, and we have no test of one spin's gap against measurement."}, "notes": ["HSE06 exaggerates a metal's splitting of the spins, and can make a half-metal of one that really has no such gap, or no moments.", "The calculation keeps the crystal's symmetry, so it could miss a gap that needs orbitals or charges to order, or atoms to pair.", "The remaining notes are on the crystal's structure and ground state.", "r²SCAN+U can choose the wrong magnetic order, or give one to a crystal that really has none."], "caution": "The crystal's structure or ground state is in some doubt; see the notes after the results.", "values": {"band_gap_eV": 0.0, "gap_of_one_spin_eV": 5.8, "sizes_of_the_largest_moments_within_atomic_spheres_μB": {"Mn": 3.78}}, "structure": {"cell": {"a": 3.813, "b": 10.196, "c": 10.484}, "sites": [["Mn", "8f", 0, 0.1443, 0.0547], ["Ta", "4c", 0, 0.8346, 0.25], ["O", "4c", 0, 0.2838, 0.25], ["O", "8f", 0, 0.0349, 0.623], ["O", "8f", 0, 0.292, 0.5842]], "relaxed_in": "r²SCAN+U (U = 1.7 eV on Mn)", "starting_structure": "a calculated one from the Alexandria database"}, "ground_state": {"method": "r²SCAN+U", "program": "dft", "energy_above_hull_meV_per_atom": 88, "band_gap_eV": 0.0, "band_gap_with_spin_orbit_eV": 0.0, "magnetic_order": "ferromagnetic", "kind_of_order_is_decided_in_this_method": false}, "notes_on_the_results": {"notes": ["It is a half-metal in HSE06: the minority spin has a gap of 5.80 eV, with the Fermi level about 3.0 eV above the gap's lower edge.", "In r²SCAN+U it is a half-metal too.", "The remaining notes are on the crystal's structure and ground state.", "The crystal comes out as a metal with its U, which suits insulators: a U favours moments, and an order of charges or orbitals that would open a gap can be missed."]}, "run_times": {"this_property": ["HSE06 single point with band energies, 2 runs (16 atoms, 96 k-points, bands at 10 k-points, spin-polarised): 82 to 89 s each on 16 vCPUs (AMD EPYC).", "PBEsol+U single point, 2 runs (16 atoms, 12 k-points, spin-polarised): 7 to 8 s each on 4 vCPUs (AMD EPYC).", "PBEsol+U search for the lowest filling of the orbitals (16 atoms, 12 k-points, spin-polarised, light settings): 7 s on 4 vCPUs (AMD EPYC).", "Together these used 47 vCPU-minutes."]}}